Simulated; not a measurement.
{"formula": "BN", "space_group": "R3m", "property": "orbital make-up of the electronic states", "method": {"name": "r²SCAN+rVV10, with Löwdin's projections of the states", "program": "our DFT code", "known_error": "In our tests on 61 crystals, our DFT code and VASP agreed within 0.05 eV on a centre and 1 point on a share nine times in ten, but another choice of orbitals often changes a share by 10 to 60% of itself, and typically moves a centre by 0.1 eV, or by 0.3 for an early metal's d and 0.7 for a metal's p."}, "notes": ["Our DFT code projects the states on free atoms' orbitals, made orthogonal by Löwdin's method, and our own script averages over energy, so counts and shares are approximate.", "A shell's centre is the mean energy of the middle 80% of its filled states, over all its element's atoms, and its marks are the means around their 10% and 90% points. Its count includes its share of the bonds, so a formally empty shell has one too.", "What a shell has below the lowest energy that is counted, as in the 2s bands of N, O and F, is left out, so its count can be short.", "Energies are from the valence-band top, and states are counted down to −12 eV. A shell may have gaps between its marks, so its centre is a mean and needn't be a level. Weight in a distant band can pull a mark far out, and the centre too.", "The shares of the highest filled and the lowest empty state are means over any states that are degenerate with them. Those within 0.3 eV can differ, since a flatter band nearby can outweigh that state.", "The rest of the states lies in shells that aren't named, such as most elements' outer s, or in no orbital, as between the atoms.", "The remaining notes are on the crystal's structure and ground state.", "The gap in r²SCAN+rVV10 is typically 20 to 30% too narrow, by our tests."], "structure": {"cell": {"a": 2.5, "c": 9.759}, "sites": [["B", "3a", 0, 0, 0], ["N", "3a", 0, 0, 0.333]], "relaxed_in": "r²SCAN+rVV10", "starting_structure": "a calculated one from the Materials Project"}, "values": {"filled_shells": {"B 2p": {"electrons_per_atom": 1.3, "centre_eV": -4.28, "lower_mark_eV": -7.7, "upper_mark_eV": -1.7}, "N 2p": {"electrons_per_atom": 4.2, "centre_eV": -4.23, "lower_mark_eV": -8.3, "upper_mark_eV": -1.0}}, "shares_within_0.3_eV_of_the_valence_band_top_percent": {"N 2p": 96, "B 2p": 3, "the rest": 1}, "shares_within_0.3_eV_of_the_conduction_band_bottom_percent": {"B 2p": 80, "N 2p": 12, "the rest": 8}, "shares_of_the_highest_filled_state_percent": {"N 2p": 99, "the rest": 1}, "shares_of_the_lowest_empty_state_percent": {"B 2p": 80, "N 2p": 12, "the rest": 9}}, "ground_state": {"method": "r²SCAN+rVV10", "program": "our DFT code", "energy_above_hull_meV_per_atom": 0, "magnetic_order": "none"}, "run_times": {"this_property": ["Our DFT code, r²SCAN+rVV10 single point with density of states (2 atoms, 12×12×12 k-mesh, 26×26×26 k-mesh for the density of states): 9 s on 4 vCPUs (AMD EPYC)."]}}